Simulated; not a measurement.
{"reaction": "Se(NHMe)2 → Se(NHMe) + NHMe", "what": "Loss of NHMe from bis(methylamido)selenium as a radical, in the gas", "ligands": {"NHMe": "methylamido"}, "about": "Each species is calculated as one uncharged molecule in vacuum, in its lowest form found, whatever its form in a real solid, liquid or vapour. Molecules are chosen to fill series, and some have never been made.", "series": ["Loss of NHMe from M(NHMe)2 as a radical, in the gas", "Loss of X from SeX2 as a radical, in the gas", "Loss of NHMe from Se(NHMe)Z as a radical, in the gas"], "method": {"program": "The DFT code, in Gaussian basis sets, with all electrons and scalar relativity (X2C).", "structures": "Shapes, conformers and spins were searched with the learned potential OrbMol-v2. The lowest few of each spin were then relaxed in PBE0-D3(BJ), which also gave the harmonic vibrations. That used x2c-TZVPPall on C and H, and the energies' basis on other atoms.", "energies": "Single points on those structures, each with a search for lower electronic states, in x2c-TZVPPall (quadruple zeta from K on) with added diffuse functions, and with no counterpoise correction. Open shells are unrestricted, and so is a singlet where that lowers it. Each species has the spin that is lowest in ωB97M-V, which is the main method. ωB97M(2) is a double hybrid.", "CCSD(T)": "On restricted Hartree–Fock orbitals, in x2c-TZVPPall, plus MP2's change on going to x2c-QZVPPall with added diffuse functions. Hf to Hg instead have cc-pwCVTZ-PP and cc-pwCVQZ-PP, with core potentials. The valence is correlated, with any shells just under it, and the rest is frozen. It isn't extrapolated to a complete basis.", "thermal_terms": "An ideal gas at 1 bar, of rigid rotors with PBE0-D3(BJ)'s unscaled harmonic vibrations. The entropy of modes under about 100 cm⁻¹ is damped by Grimme's formula. Only one conformer counts, so entropies and free energies of floppy molecules are rough. All the methods share these terms, and the spin–orbit shift.", "charges_and_bond_orders": "Intrinsic charges and spin populations come from the DFT code's own form of intrinsic atomic orbitals, and bond orders are Wiberg–Mayer indices in similar orbitals.", "spin_orbit_coupling": "Only degenerate radicals' first-order lowering is counted, from their PBE0 orbitals, or for a free atom from the DFT code's built-in PBE atom."}, "check_against_measurements": "This reaction counts as unchecked, as the check had too few cases like it. On 36 measured main-group bond enthalpies (nearly all to H, halogens or alkyls, and none of them to Ga or In), ωB97M-V is off by a mean of 10 kJ/mol (3.1%), and passes the marks that were set beforehand.", "check_of_the_search": "Of 139 random reactions that were searched again, with 2.5 times the effort and other random starts, 0 of 263 species and 2 of 32 saddles came out over 4 kJ/mol lower. The largest fall in a barrier was 41 kJ/mol (13%). The reaction enthalpies moved by a mean of 0.1 kJ/mol (0.04%). That leaves out 1 whose repeat hadn't ended.", "products_less_reactants": {"enthalpy_at_298_K_kJ_per_mol": {"ωB97M-V": 207.0, "PBE0-D3(BJ)": 200.6, "r²SCAN-D4": 187.5, "ωB97M(2)": 217.0, "CCSD(T)": 213.0}, "agreement": "The 5 values agree on its sign. They span 30 kJ/mol, or 14% of ωB97M-V's.", "its_parts_kJ_per_mol": {"ωB97M-V electronic energy": 220.9, "spin–orbit shift": 0.0, "PBE0-D3(BJ) zero-point energy": -17.8, "heating to 298 K": 4.0}, "PBE0-D3(BJ)_entropy_at_298_K_J_per_mol_K": 188, "ωB97M-V_Gibbs_energy_at_1_bar_kJ_per_mol": {"298 K": 151, "500 K": 113, "700 K": 75}, "D3(BJ)_dispersion's_part_of_PBE0's_value_kJ_per_mol": 10.0}, "the_broken_bond_in_PBE0-D3(BJ)": {"ligand": "NHMe", "distances_Å": {"Se–N": 1.832}, "bond_order": 0.95, "relaxed_force_constant_N_per_m": 270, "ligand's_intrinsic_charge_e": -0.22, "ligand's_Bader_charge_e": -0.37, "electronic_energy_to_part_the_unrelaxed_fragments_kJ_per_mol": 228, "their_relaxation_afterwards_kJ_per_mol": {"the rest": -9, "the ligand": -5}}, "ceilings_on_the_rate": {"method": "A rough ceiling, as no path was searched: the equilibrium constant, times the rate at which the two products would rejoin if every collision of hard spheres 5 Å across did so, and at most kT/h. A barrier to rejoining, a change of spin or the need to line up makes the real rate lower, perhaps by powers of ten. It's the forward rate alone, in the high-pressure limit, so a small molecule at a reactor's pressure can be far slower, and a surface far faster. The rates aren't checked against measurements, and an error of 10 kJ/mol changes one 8-fold at 300 °C. The methods share their entropies, whose error can be tenfold too, and isn't in the spread.", "200 °C": {"log10_of_the_rate_per_s": {"ωB97M-V": -3.1, "PBE0-D3(BJ)": -2.4, "r²SCAN-D4": -0.9, "ωB97M(2)": -4.2, "CCSD(T)": -3.8}, "spread_across_methods_in_powers_of_ten": 3.3, "in_ωB97M-V": {"set_by": "the products' parting", "ΔH_kJ_per_mol": 206, "log10_of_the_prefactor_of_exp(−ΔH/RT)_per_s": 19.7}}, "300 °C": {"log10_of_the_rate_per_s": {"ωB97M-V": 0.8, "PBE0-D3(BJ)": 1.4, "r²SCAN-D4": 2.6, "ωB97M(2)": -0.1, "CCSD(T)": 0.3}, "spread_across_methods_in_powers_of_ten": 2.7, "in_ωB97M-V": {"set_by": "the products' parting", "ΔH_kJ_per_mol": 205, "log10_of_the_prefactor_of_exp(−ΔH/RT)_per_s": 19.5}}, "400 °C": {"log10_of_the_rate_per_s": {"ωB97M-V": 3.6, "PBE0-D3(BJ)": 4.1, "r²SCAN-D4": 5.1, "ωB97M(2)": 2.8, "CCSD(T)": 3.1}, "spread_across_methods_in_powers_of_ten": 2.3, "in_ωB97M-V": {"set_by": "the products' parting", "ΔH_kJ_per_mol": 204, "log10_of_the_prefactor_of_exp(−ΔH/RT)_per_s": 19.4}}}, "species": [{"species": "Se(NHMe)2", "name": "bis(methylamido)selenium", "formula": "C2H8N2Se", "spin": "singlet", "starts_relaxed": {"by the learned potential": 32, "by DFT, until clearly higher": 3}, "in_PBE0-D3(BJ)": {"bonds_to_the_centre": [{"ligand": "NHMe", "count": 2, "distances_Å": {"Se–N": 1.831}, "bond_order": 0.95, "relaxed_force_constant_N_per_m": 271, "ligand's_intrinsic_charge_e": -0.22}], "angles_degrees": {"N–Se–N": [108]}, "centre's_charge_e": {"intrinsic": 0.44, "Bader": 0.73}, "dipole_moment_D": 2.47, "highest_filled_level_eV": -6.31, "orbital_gap_eV": 5.95, "zero_point_energy_kJ_per_mol": 287.1, "entropy_at_298_K_J_per_mol_K": 355, "strongest_harmonic_infrared_bands_[cm⁻¹,km/mol]": [[535, 204], [767, 42], [1124, 38], [2994, 126], [3074, 64]], "atoms_Å": "Se 0.000 0.000 0.000; C 1.624 -2.076 0.977; N 1.392 -1.181 -0.137; H 0.712 -2.641 1.176; H 2.412 -2.785 0.713; H 1.921 -1.570 1.905; H 2.235 -0.720 -0.449; C 1.531 1.871 1.435; N 0.325 1.071 1.450; H 1.533 2.496 0.541; H 1.542 2.527 2.309; H 2.459 1.284 1.442; H 0.208 0.561 2.314"}}, {"species": "Se(NHMe)", "name": "(methylamido)selenium", "formula": "CH4NSe", "spin": "doublet", "⟨S²⟩_in_ωB97M-V": 0.754, "starts_relaxed": {"by the learned potential": 24, "by DFT, until clearly higher": 3}, "in_PBE0-D3(BJ)": {"bonds_to_the_centre": [{"ligand": "NHMe", "count": 1, "distances_Å": {"Se–N": 1.775}, "bond_order": 1.31, "relaxed_force_constant_N_per_m": 447, "ligand's_intrinsic_charge_e": -0.03}], "centre's_charge_e": {"intrinsic": 0.03, "Bader": 0.24}, "centre's_intrinsic_spin_population": 0.68, "dipole_moment_D": 2.53, "highest_filled_level_eV": -6.03, "orbital_gap_eV": 3.34, "zero_point_energy_kJ_per_mol": 140.8, "entropy_at_298_K_J_per_mol_K": 299, "strongest_harmonic_infrared_bands_[cm⁻¹,km/mol]": [[378, 67], [1148, 24], [3021, 49], [3085, 22], [3628, 38]], "atoms_Å": "Se 0.000 0.000 0.000; C -0.278 0.737 -2.744; N 0.278 -0.141 -1.748; H -1.172 1.207 -2.340; H 0.427 1.524 -3.034; H -0.550 0.170 -3.639; H 1.012 -0.762 -2.048"}}, {"species": "NHMe", "name": "methylaminyl radical", "formula": "CH4N", "smiles": "C[NH]", "spin": "doublet", "⟨S²⟩_in_ωB97M-V": 0.754}], "run_times": ["search over shapes, conformers and spins, with the learned potential OrbMol-v2, 3 runs (6 to 13 atoms): 15 to 63 s each on 4 vCPUs (AMD EPYC, Intel Xeon).", "PBE0-D3(BJ) relaxations and vibrations, in the DFT code, 3 runs (6 to 13 atoms): 23 to 172 s each on 4 vCPUs (AMD EPYC).", "single points in four functionals, with PBE0's charges and bond orders, in the DFT code, 3 runs (6 to 13 atoms): 20 to 107 s each on 4 vCPUs (AMD EPYC).", "CCSD(T) in a triple-zeta basis, and MP2 in a quadruple-zeta one, in the DFT code (13 atoms): 51 s on 16 vCPUs (AMD EPYC).", "CCSD(T) in a triple-zeta basis, and MP2 in a quadruple-zeta one, in the DFT code (7 atoms): 57 s on 8 vCPUs (AMD EPYC).", "CCSD(T) in a triple-zeta basis, and MP2 in a quadruple-zeta one, in the DFT code (6 atoms): 11 s on 4 vCPUs (AMD EPYC).", "PBE0-D3(BJ) single points of the two unrelaxed fragments, in the DFT code (7 atoms): 10 s on 4 vCPUs (AMD EPYC)."]}